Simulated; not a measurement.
{"formula": "Cs2CoPd2S4", "space_group": "Fmmm", "property": "Bader charges", "method": {"name": "r²SCAN+rVV10, with Bader's analysis of the density", "program": "our DFT code", "known_error": "In our tests on over 100 crystals, our DFT code's and VASP's mean charges of an element differed by 0.01 e in the median, and by about 0.3 e at most, in perchlorates, where our DFT code's match a calculation with all the electrons."}, "notes": ["A Bader charge is not an oxidation state: in a salt it's usually smaller, and in an alloy it also counts how the atoms share the space.", "Our own script averages the atoms' charges, and gives any maximum of the density on a bond between two like atoms of a non-metal or metalloid to those atoms.", "The remaining notes are on the crystal's structure and ground state.", "r²SCAN's large moments can open a gap in a chalcogenide or pnictide of Fe, Co or Ni that is really a metal, as FeSe is, though a real gap may also be over twice as wide.", "r²SCAN+rVV10 can choose the wrong magnetic order, or give one to a crystal that really has none."], "caution": "The crystal's structure or ground state is in some doubt; see the notes after the results.", "values": {"mean_charges_e": {"Cs": 0.8, "Co": 0.66, "Pd": 0.25, "S": -0.69}, "mean_basin_volumes_Å3": {"Cs": 35.7, "Co": 13.3, "Pd": 19.2, "S": 26.4}}, "structure": {"cell": {"a": 6.29, "b": 10.192, "c": 14.27}, "sites": [["Cs", "8i", 0, 0, 0.3366], ["Co", "4a", 0, 0, 0], ["Pd", "8e", 0.25, 0.25, 0], ["S", "16m", 0, 0.1607, 0.1052]], "relaxed_in": "r²SCAN+rVV10", "starting_structure": "a calculated one, made by putting other elements into a structure from the Materials Project or the Crystallography Open Database and relaxing it with the learned potential PET-OMat"}, "ground_state": {"method": "r²SCAN+rVV10", "program": "our DFT code", "energy_above_hull_meV_per_atom": 19, "magnetic_order": "antiferromagnetic"}, "notes_on_the_results": {"notes": ["The remaining notes are on the crystal's structure and ground state.", "In its magnetic order, a distortion strains the crystal by up to 1.1% and shifts atoms by up to 0.02 Å, which is averaged out in the structure that is given."]}, "run_times": {"this_property": ["Our DFT code, r²SCAN+rVV10 single point with Bader charges (36 atoms, 64 k-points, spin-polarised): 1.9 min on 16 vCPUs (AMD EPYC)."]}}